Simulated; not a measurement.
{"formula": "Zn3P2", "space_group": "P4_2/nmc", "property": "the gap and the moments in a hybrid functional", "method": {"name": "a hybrid functional, starting from the crystal as relaxed in r²SCAN", "program": "dft", "settings": {"hybrid": "PBE0"}, "run_in": "PBE0", "as_run": ["The DFT code calculated the crystal as relaxed in r²SCAN, with no atom moved, in PBE0, which has 25% exact exchange at every range, with the rest of exchange and correlation from PBE."], "in_general": "Bands and any moments are made self-consistent in the hybrid from the ground state's magnetic order, with atoms held and without spin–orbit coupling. The less a crystal screens, the more exact exchange it needs. In our tests against 125 nonmagnetic solids' measured gaps, HSE06 was mostly nearer where PBE0 gave under 5 eV, which averaged 0.5 too wide. PBE0 was nearer above. Beyond 6.5 eV both fell short. The DFT code gives the levels and the moments, and our own scripts find the band edges among them."}, "notes": ["The DFT code calculated the crystal as relaxed in r²SCAN, with no atom moved, in PBE0, which has 25% exact exchange at every range, with the rest of exchange and correlation from PBE."], "structure": {"origin_choice": 2, "cell": {"a": 8.03, "c": 11.336}, "sites": [["Zn", "8g", 0.25, 0.0335, 0.1354], ["Zn", "8g", 0.25, 0.5029, 0.3972], ["Zn", "8g", 0.25, 0.5336, 0.8568], ["P", "4c", 0.75, 0.25, 0.0029], ["P", "4d", 0.25, 0.25, 0.4957], ["P", "8f", 0.0038, 0.9962, 0.25]], "relaxed_in": "r²SCAN", "starting_structure": "a measured one from the Crystallography Open Database"}, "values": {"band_gap_by_PBE0_in_eV": 1.81}, "notes_on_the_results": {"notes": ["Band gap (PBE0): 1.81 eV, direct, at Γ. r²SCAN's own gap is 0.68 eV, and direct."]}, "run_times": {"this_calculation": ["PBE0 single point (40 atoms, 3×3×3 k-mesh): 2.9 min on 32 vCPUs (AMD EPYC).", "PBE0 single point with band energies (40 atoms, 3×3×3 k-mesh, bands at 3 k-points): 4.6 min on 32 vCPUs (AMD EPYC).", "Together these used 4.0 vCPU-hours."]}}